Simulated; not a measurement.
{"formula": "Mn3Rh", "space_group": "Immm", "property": "magnetic ground state among collinear orders", "method": {"name": "r²SCAN", "program": "dft", "known_error": "On metals of V to Ni other than oxides and halides in our tests, it told rightly whether a magnet has a net moment or is an antiferromagnet in 82 of 96, made strong magnets' net moments 14% too large on average, and gave moments to 13 of 22 that have no magnetic order. Its competing phases and elements may have used any of our builds. Put on one zero, their energies agreed within 0.13 meV per atom in nine of ten, but about one magnetic run in fifty ended in another state."}, "notes": ["The moments are spins alone, and a site's is that within a sphere whose radius is about 0.4 of its atom's shortest bond.", "A label such as Mn1 counts that element's sites, in the structure's order.", "Plain r²SCAN's moments in the antiferromagnetic metals that we tested were about right where the measured ones are large, but 1 to 2 μB too high where those are about 2 μB or less. Plain r²SCAN also gives moments, small or large, to many metals that have no magnetic order.", "r²SCAN's large moments on Mn made several metals' volumes over 5% too large in our tests."], "caution": "Some of these results are doubtful; see the notes after them.", "structure": {"cell": {"a": 3.668, "b": 3.921, "c": 7.801}, "sites": [["Mn", "2a", 0, 0, 0], ["Mn", "4j", 0.5, 0, 0.2442], ["Rh", "2c", 0.5, 0.5, 0]], "relaxed_in": "r²SCAN", "starting_structure": "a calculated one from the Alexandria database"}, "values": {"magnetic_order": "antiferromagnetic", "kind_of_order_is_decided_in_this_method": true, "net_moment_μB_per_formula_unit": 0.0, "site_moments_μB": {"Mn1": [3.7, -3.7], "Mn2": [3.77, -3.77], "Rh": [0.22, -0.22]}, "list_of_orders": [{"order": "spins opposed in all of the Mn1–Mn2 pairs at 2.69 Å, none of the Mn2–Mn2 pairs at 2.77 Å and none at 3.68 Å", "energy_meV_per_magnetic_atom": -357}, {"order": "the ground state's order (spins opposed in half of the Mn1–Mn2 pairs at 2.69 Å, all of the Mn2–Mn2 pairs at 2.77 Å and none at 3.68 Å)", "energy_meV_per_magnetic_atom": -326}, {"order": "spins opposed in 3/4 of the Mn1–Mn2 pairs at 2.69 Å, half of the Mn2–Mn2 pairs at 2.77 Å and half at 3.68 Å", "energy_meV_per_magnetic_atom": -309}, {"order": "parallel spins", "energy_meV_per_magnetic_atom": 0}]}, "ground_state": {"method": "r²SCAN", "program": "dft", "energy_above_hull_meV_per_atom": 17}, "notes_on_the_results": {"notes": ["By their coarse meshes of k-points, the list's energies can be several meV off.", "The crystal's relaxation began in space group I4/mmm with 4 atoms in the primitive cell, and didn't keep that symmetry.", "The crystal lies 17 meV per atom above another structure of this formula, a measured one (COD 1523211) in space group Pm-3m.", "Spins are opposed in all of the Mn1–Mn2 pairs at 2.64 Å and in all of the Mn2–Mn2 pairs at 2.69 Å. The spins form alternating (100) layers, 1.8 Å apart.", "This is the lowest state found from 15 collinear starts. The list's distances and energies, per Mn, are from rougher runs with fewer k-points, on one structure from earlier in the search, far from the final one. With the two compared states relaxed and with the full k-points, this state lies 236 meV per Mn below parallel spins. The order that is lowest in the list ends 8.0 meV per Mn above this one. The list leaves out further states, from −293 up."]}}